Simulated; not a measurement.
{"formula": "Sr3Ga3NbSi2O14", "space_group": "P321", "property": "relaxed structure and formation energy", "method": {"name": "r²SCAN", "program": "dft", "known_error": "On oxides and halides in our tests, it missed measured formation enthalpies by 0.07 eV per atom and volumes by 1% on average. Its competing phases and elements may have used any of our builds. Put on one zero, their energies agreed within 0.13 meV per atom in nine of ten, but about one magnetic run in fifty ended in another state."}, "notes": ["A learned potential took the relaxation's first steps, and DFT finished it. No distortion of lower symmetry was looked for, except any that an order of spins or orbitals brings, so the crystal may be unstable against one.", "The hull is built from a list of measured and predicted phases of these elements, in the same method. Most of those were relaxed by a learned potential and then loosely by DFT, which in a few left the potential's cell as it was.", "In our tests the cohesive energies of 22 transition metals missed by 0.4 eV per atom on average, and a compound carries its elements' errors in proportion.", "A label such as O1 counts that element's sites, in the structure's order.", "The relaxed crystal is itself among the listed phases, one from the Materials Project.", "In a wide-gap oxide of Ti, V, Nb, Ta, Mo or W, the gap in r²SCAN is typically 0 to 15% below the measured edge of absorption, by our tests."], "caution": "Some of these results are doubtful; see the notes after them.", "values": {"formation_energy_eV_per_atom": -2.889, "energy_above_hull_meV_per_atom": 0, "cohesive_energy_eV_per_atom": 5.91, "band_gap_eV": 4.23, "gap_is_direct": false, "least_direct_gap_eV": 4.3, "density_g_per_cm3": 4.63, "volume_Å3_per_atom": 13.18, "magnetic_order": "none", "dimensions_of_bonding": 3, "is_polar": false, "nearest_neighbours_Å": {"Si–O": 1.6, "Ga–O": 1.83, "Nb–O": 1.99, "Sr–O": 2.5}, "neighbours": {"Sr": "8 O at 2.50 to 2.92 Å", "Ga": "4 O (2 at 1.83 and 2 at 1.86 Å) [GaO₄ tetrahedron, angles 104 to 128°]", "Nb": "6 O at 1.99 Å [NbO₆ octahedron, angles 86 to 97°]", "Si": "4 O (1 at 1.60 and 3 at 1.65 Å) [SiO₄ tetrahedron, angles 104 to 114°]", "O1": "1 Si at 1.60 Å and 3 Sr at 2.71 Å", "O2": "1 Ga at 1.83 Å, 1 Nb at 1.99 Å (Ga–O–Nb 120°) and 1 Sr at 2.50 Å", "O3": "1 Si at 1.65 Å, 1 Ga at 1.86 Å (Si–O–Ga 128°) and 2 Sr at 2.55 and 2.92 Å"}, "shortest_distances_of_other_pairs_Å": {"Ga–Si": 3.15, "Ga–Nb": 3.3, "Sr–Si": 3.41, "Sr–Nb": 3.55, "Ga–Ga": 3.65, "Sr–Ga": 3.66}, "lowest_mixture_of_other_formulas": [{"formula": "Sr2Ga2SiO7", "space_group": "P2_1", "share_of_atoms": 0.522, "formation_energy_eV_per_atom": -2.826, "structure_is_by_analogy": true}, {"formula": "SrGa2Si2O8", "space_group": "P2_1/c", "share_of_atoms": 0.283, "formation_energy_eV_per_atom": -2.784, "structure_is_from": "the Materials Project"}, {"formula": "SrNb2O6", "space_group": "P2_1/c", "share_of_atoms": 0.196, "formation_energy_eV_per_atom": -3.131, "structure_is_from": "the Materials Project"}], "energy_above_that_mixture_meV_per_atom": -15}, "measured": ["Measured: density 4.65 g/cm³ (langasite type, single crystal, 298 K)."], "structure": {"cell": {"a": 8.3, "c": 5.081}, "sites": [["Sr", "3e", 0.4281, 0, 0], ["Ga", "3f", 0.746, 0, 0.5], ["Nb", "1a", 0, 0, 0], ["Si", "2d", "1/3", "2/3", 0.464], ["O", "2d", "1/3", "2/3", 0.7782], ["O", "6g", 0.0941, 0.2217, 0.7682], ["O", "6g", 0.1668, 0.6927, 0.3305]], "relaxed_in": "r²SCAN", "before_relaxation": {"source": "a calculated one from the Materials Project", "space_group": "P321", "cell": {"a": 8.408, "c": 5.15}, "sites": [["Sr", "3e", 0.4278, 0, 0], ["Ga", "3f", 0.7435, 0, 0.5], ["Nb", "1a", 0, 0, 0], ["Si", "2d", "1/3", "2/3", 0.4659], ["O", "2d", "1/3", "2/3", 0.7784], ["O", "6g", 0.0975, 0.2233, 0.7689], ["O", "6g", 0.1644, 0.6872, 0.3308]]}}, "notes_on_the_results": {"notes": ["Through its 8 O, Sr shares edges with 4 Sr, 1 Nb and 2 Si, and corners with 6 Ga and 2 Si. Through its 4 O, Ga shares corners with 6 Sr, 2 Nb and 2 Si. Through its 6 O, Nb shares edges with 3 Sr, and corners with 6 Ga. Through its 4 O, Si shares edges with 3 Sr, and corners with 3 Sr and 3 Ga.", "The formation energy is relative to fcc Sr (ferromagnetic in r²SCAN, unlike the real metal; the moments lower that metal by about 8 meV per Sr atom), α-Ga, bcc Nb, diamond Si and O₂ molecules.", "Learned potentials relaxed some other structures of this formula and put them higher, and DFT didn't calculate them, so one may still be lower.", "No moments survive from a start with parallel spins.", "The band gap is indirect, from a point near k = (0, 0, 0.33) to Γ. The least direct gap lies at a point near k = (0.13, 0.07, 0). Here k is in the reciprocal axes of the conventional cell."]}, "run_times": {"relaxation_and_ground_state": ["The learned potential PET-MAD, first guess at the structure, which DFT may not use (23 atoms): 18 s on 4 vCPUs (AMD EPYC).", "r²SCAN single point, 2 runs (23 atoms): 33 s (36 k-points, spin-polarised) and 34 s (180 k-points) on 4 vCPUs (AMD EPYC).", "r²SCAN relaxation (23 atoms, 36 k-points, 5 steps): 27 s on 4 vCPUs (AMD EPYC).", "r²SCAN single point with band energies, 2 runs (23 atoms, 36 k-points): 15 s (bands at 46 k-points) and 20 s (bands at 58 k-points) on 16 vCPUs (AMD EPYC).", "Together these used 17 vCPU-minutes."]}}